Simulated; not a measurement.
{"formula": "Mg30CoSnO32", "space_group": "P4/mmm", "property": "electric field gradients and quadrupole couplings", "method": {"name": "r²SCAN+U (U = 2.3 eV on Co)", "program": "dft", "known_error": "In our tests on 74 crystals, none a known magnet or with a U, 83 quadrupole couplings lay typically 10% from the measured ones, but small ones can be far off, and in four salts with nearly degenerate d orbitals Fe's Mössbauer splittings were mostly 1.6 to 3 times too large."}, "notes": ["The gradients are for atoms at rest. Vzz is the tensor's principal value of largest size. A coupling is the size of eQVzz/h, for the isotope's tabulated quadrupole moment Q (Stone, IAEA, INDC(NDS)-0833, 2021). A site's number counts its element's sites in the structure's order.", "Spin–orbit coupling is left out, which can move the gradients at and beside Sn. In our tests it moved some heavy elements' by next to nothing, and Bi's in Bi₂Se₃ by over half.", "The remaining notes are on the crystal's structure and ground state.", "In our tests on oxides, the gap in r²SCAN with a U missed measured ones by 0.5 eV on average, and was about as often too wide as too narrow.", "r²SCAN+U can choose the wrong magnetic order, or give one to a crystal that really has none."], "caution": "Some of these results are doubtful; see the notes after them.", "structure": {"cell": {"a": 8.502, "c": 8.491}, "sites": [["Mg", "1a", 0, 0, 0], ["Mg", "1b", 0, 0, 0.5], ["Mg", "2e", 0, 0.5, 0.5], ["Mg", "2f", 0, 0.5, 0], ["Mg", "4j", 0.25, 0.25, 0], ["Mg", "4k", 0.2456, 0.2456, 0.5], ["Mg", "8s", 0.2495, 0, 0.2493], ["Mg", "8t", 0.2451, 0.5, 0.2454], ["Co", "1c", 0.5, 0.5, 0], ["Sn", "1d", 0.5, 0.5, 0.5], ["O", "2g", 0, 0, 0.2492], ["O", "2h", 0.5, 0.5, 0.2314], ["O", "4i", 0, 0.5, 0.2472], ["O", "4l", 0.2487, 0, 0], ["O", "4m", 0.2466, 0, 0.5], ["O", "4n", 0.2426, 0.5, 0], ["O", "4o", 0.2297, 0.5, 0.5], ["O", "8r", 0.2505, 0.2505, 0.2502]], "relaxed_in": "r²SCAN+U (U = 2.3 eV on Co)", "starting_structure": "a calculated one from the Materials Project"}, "values": {"sites": {"Mg1": {"Vzz_1e21_V_per_m2": 0.046, "asymmetry": 0.12, "isotope": "25Mg", "quadrupole_coupling_size_MHz": 0.222, "highest_NQR_line_MHz": 0.066}, "Mg2": {"Vzz_1e21_V_per_m2": 0.42, "asymmetry": 0.0, "isotope": "25Mg", "quadrupole_coupling_size_MHz": 2.03, "highest_NQR_line_MHz": 0.609}, "Mg3": {"Vzz_1e21_V_per_m2": -2.74, "asymmetry": 0.05, "isotope": "25Mg", "quadrupole_coupling_size_MHz": 13.2, "highest_NQR_line_MHz": 3.95}, "Mg4": {"Vzz_1e21_V_per_m2": 0.63, "asymmetry": 0.83, "isotope": "25Mg", "quadrupole_coupling_size_MHz": 3.04, "highest_NQR_line_MHz": 0.826}, "Mg5": {"Vzz_1e21_V_per_m2": -0.109, "asymmetry": 0.32, "isotope": "25Mg", "quadrupole_coupling_size_MHz": 0.525, "highest_NQR_line_MHz": 0.154}, "Mg6": {"Vzz_1e21_V_per_m2": 0.3, "asymmetry": 0.52, "isotope": "25Mg", "quadrupole_coupling_size_MHz": 1.44, "highest_NQR_line_MHz": 0.413}, "Mg7": {"Vzz_1e21_V_per_m2": 0.121, "asymmetry": 0.7, "isotope": "25Mg", "quadrupole_coupling_size_MHz": 0.584, "highest_NQR_line_MHz": 0.162}, "Mg8": {"Vzz_1e21_V_per_m2": 0.26, "asymmetry": 0.26, "isotope": "25Mg", "quadrupole_coupling_size_MHz": 1.27, "highest_NQR_line_MHz": 0.377}, "Co": {"Vzz_1e21_V_per_m2": -9.71, "asymmetry": 0.98, "isotope": "59Co", "quadrupole_coupling_size_MHz": 98.6, "highest_NQR_line_MHz": 18.9}, "Sn": {"Vzz_1e21_V_per_m2": 0.14, "asymmetry": 0.17}, "O1": {"Vzz_1e21_V_per_m2": -0.27, "asymmetry": 0.05, "isotope": "17O", "quadrupole_coupling_size_MHz": 0.167, "highest_NQR_line_MHz": 0.05}, "O2": {"Vzz_1e21_V_per_m2": 1.61, "asymmetry": 0.71, "isotope": "17O", "quadrupole_coupling_size_MHz": 0.995, "highest_NQR_line_MHz": 0.276}, "O3": {"Vzz_1e21_V_per_m2": 0.68, "asymmetry": 0.15, "isotope": "17O", "quadrupole_coupling_size_MHz": 0.42, "highest_NQR_line_MHz": 0.125}, "O4": {"Vzz_1e21_V_per_m2": -0.26, "asymmetry": 0.27, "isotope": "17O", "quadrupole_coupling_size_MHz": 0.158, "highest_NQR_line_MHz": 0.047}, "O5": {"Vzz_1e21_V_per_m2": 0.59, "asymmetry": 0.22, "isotope": "17O", "quadrupole_coupling_size_MHz": 0.368, "highest_NQR_line_MHz": 0.109}, "O6": {"Vzz_1e21_V_per_m2": 1.07, "asymmetry": 0.38, "isotope": "17O", "quadrupole_coupling_size_MHz": 0.663, "highest_NQR_line_MHz": 0.194}, "O7": {"Vzz_1e21_V_per_m2": -1.17, "asymmetry": 0.01, "isotope": "17O", "quadrupole_coupling_size_MHz": 0.723, "highest_NQR_line_MHz": 0.217}, "O8": {"Vzz_1e21_V_per_m2": 0.1, "asymmetry": 0.07, "isotope": "17O", "quadrupole_coupling_size_MHz": 0.062, "highest_NQR_line_MHz": 0.019}}}, "ground_state": {"method": "r²SCAN+U", "program": "dft", "energy_above_hull_meV_per_atom": 71, "magnetic_order": "antiferromagnetic"}, "notes_on_the_results": {"notes": ["By Löwdin's projections, Co's d orbitals hold 7.31 electrons, and dxy + dx²−y² − (dxz + dyz)/2 − dz² is −0.51, with z along the axis of Vzz. These counts move charge from anions to cations, so they compare only between sites with like neighbours, and to about 0.03 electron. A positive imbalance makes Vzz more positive, but uneven p orbitals, which aren't counted, often outweigh it.", "The gradients are those of the magnetic state, whose order, uneven filling of the orbitals or slight distortion can give a site a gradient or an asymmetry that the structure's symmetry forbids. Where it makes a site's atoms differ, the largest is given. Vzz runs from −0.11 to +0.10 at Mg5. An NQR line leaves out the hyperfine field of that order, which would split it.", "Where the asymmetry is near 1, Vzz's sign and axis say little.", "The remaining notes are on the crystal's structure and ground state.", "The lowest calculated mixture of competing phases rests on the fitted energy of Co, with which that metal's compounds are usually off by 0.1 eV for each of its atoms, and seldom by over 0.3. Alloys and other metal-rich compounds of Co are left out in r²SCAN+U, and one of them might lower the mixture.", "The electrons with a U may settle in several states, and this is the lowest that a search found in this cell."]}, "run_times": {"this_property": ["r²SCAN+U single point with electric field gradients (128 atoms, 3×3×3 k-mesh, spin-polarised): 4.4 min on 16 vCPUs (Intel Xeon).", "r²SCAN+U single point (128 atoms, 3×3×3 k-mesh, spin-polarised): 2.9 min on 16 vCPUs (AMD EPYC).", "Together these used 1.9 vCPU-hours."]}}